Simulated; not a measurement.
{"formula": "NbCoGe", "space_group": "F-43m", "property": "band gap", "method": {"name": "HSE06, without phonons or spin–orbit coupling, but for the values that name the coupling", "program": "dft", "known_error": "In our tests on eight compounds of Cr, Fe, Co or Ni without moments, HSE06's gap was always wider than the measured one, by 0.5 to 2.3 eV, about as much as it lay above plain r²SCAN's."}, "values": {"band_gap_eV": 1.65, "gap_type": "indirect", "valence_top_at": "W", "conduction_bottom_at": "X", "least_direct_gap_eV": 2.0, "least_direct_gap_at": "X", "band_gap_with_spin_orbit_eV": 1.61}, "structure": {"cell": {"a": 5.67}, "sites": [["Nb", "4a", 0, 0, 0], ["Co", "4c", 0.25, 0.25, 0.25], ["Ge", "4b", 0.5, 0.5, 0.5]], "relaxed_in": "r²SCAN", "starting_structure": "a calculated one from the Alexandria database"}, "ground_state": {"method": "r²SCAN", "program": "dft", "energy_above_hull_meV_per_atom": 0, "band_gap_eV": 1.34, "magnetic_order": "none"}, "notes_on_the_results": {"notes": ["The gap with spin–orbit coupling is HSE06's, less the 0.04 eV that the coupling takes from the gap in r²SCAN on this structure."]}, "run_times": {"this_property": ["HSE06 single point with band energies (3 atoms, 7×7×7 k-mesh, bands at 4 k-points): 10 s on 16 vCPUs (AMD EPYC).", "r²SCAN+SOC single point with band energies (3 atoms, 6×6×6 k-mesh, with a search for the band edges over many further k-points): 8 s on 4 vCPUs (AMD EPYC).", "Together these used 3.2 vCPU-minutes.", "Of these, the runs added for a study of the band edges with spin–orbit coupling (methods run: r²SCAN+SOC) used 32 vCPU-seconds.", "A calculation may also rest on runs that weren't added for it."]}}